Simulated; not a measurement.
{"formula": "NiIr2Pd", "space_group": "R-3m", "property": "Bader charges", "method": {"name": "r²SCAN, with Bader's analysis of the density", "program": "our DFT code", "known_error": "In our tests on over 100 crystals, our DFT code's and VASP's mean charges of an element differed by 0.01 e in the median, and by about 0.3 e at most, in perchlorates, where our DFT code's match a calculation with all the electrons."}, "notes": ["A Bader charge is not an oxidation state: in a salt it's usually smaller, and in an alloy it also counts how the atoms share the space.", "Our own script averages the atoms' charges, and gives any maximum of the density on a bond between two like atoms of a non-metal or metalloid to those atoms.", "Electrons between the atoms, as in an electride, count as an atom's unless the density has a maximum there.", "The values leave out spin–orbit coupling.", "The remaining notes are on the crystal's structure and ground state.", "r²SCAN can give a metal moments that are too large, or that the real one lacks, and can choose the wrong order."], "structure": {"cell": {"a": 2.697, "c": 25.849}, "sites": [["Ni", "3a", 0, 0, 0], ["Ir", "6c", 0, 0, 0.2554], ["Pd", "3b", 0, 0, 0.5]], "relaxed_in": "r²SCAN", "starting_structure": "a calculated one from the Alexandria database"}, "values": {"mean_charges_e": {"Ni": 0.35, "Ir": -0.19, "Pd": 0.03}, "mean_basin_volumes_Å3": {"Ni": 9.9, "Ir": 15.4, "Pd": 13.6}}, "ground_state": {"method": "r²SCAN", "program": "our DFT code", "energy_above_hull_meV_per_atom": 80, "magnetic_order": "ferromagnetic"}, "run_times": {"this_property": ["Our DFT code, r²SCAN single point with Bader charges (4 atoms, 6,272 k-points, spin-polarised): 52 s on 16 vCPUs (AMD EPYC)."]}}